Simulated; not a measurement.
{"formula": "TlCoPuCl6", "space_group": "Cc", "property": "relaxed structure and formation energy", "method": {"name": "r²SCAN+U (U = 2.3 eV on Co and 1 eV on Pu)", "program": "dft", "known_error": "On 18 oxides and halides of Np and Pu in our tests, each left out of the fit of its elements' energies, it missed measured formation enthalpies by 0.04 eV per atom on average, but, partly against estimated enthalpies, it put some halides 0.05 to 0.27 too low."}, "notes": ["A learned potential took the relaxation's first steps, and DFT finished it. No distortion of lower symmetry was looked for, except any that an order of spins or orbitals brings, so the crystal may be unstable against one.", "The values with spin–orbit coupling rest on a further run, with no atom moved and the spins started along c. All the others leave it out.", "The hull is built from a list of measured and predicted phases of these elements, in the same method. Most of those were relaxed by a learned potential and then loosely by DFT, which in a few left the potential's cell as it was.", "The energies of the metals with a U, and of O₂, F₂ and Cl₂, each have a shift that is fitted to measured formation enthalpies.", "The density takes Pu's mass number as 244.", "A label such as Cl1 counts that element's sites, in the structure's order.", "The crystal's structure is within 0.1 Å of space group P-31c.", "The formation energy is relative to hcp Tl, Co's fitted energy, Pu's fitted energy and Cl₂'s fitted energy.", "Our list of phases has no other structure of this formula, so none was compared.", "The moments on plutonium are the spins alone, without the orbital moment, which opposes the spin and is usually as large or larger. The real moments on plutonium, and their order, may be quite different, or they may vanish. With five 5f electrons plutonium's real moment is about 1 μB at most, and with six it is zero, so a larger spin here doesn't mean a larger real moment.", "Plutonium has no stable isotope, so this crystal is radioactive.", "The formation energy isn't corrected for spin–orbit coupling.", "In our tests on five chlorides and bromides, the gap in r²SCAN with a U was up to 1.5 eV too narrow.", "With spin–orbit coupling a gap in r²SCAN+U is usually too narrow, so it needn't be nearer the real one than the gap without.", "r²SCAN+U can choose the wrong magnetic order, or give one to a crystal that really has none.", "With a U, an order of the d orbitals can distort a crystal far more than it really does."], "caution": "Some of these results are doubtful; see the notes after them.", "structure": {"cell": {"a": 6.816, "b": 11.773, "c": 13.793, "beta": 90.04}, "sites": [["Tl", "4a", 0, 0.0002, 0], ["Co", "4a", 0.0003, 0.3332, 0.25], ["Pu", "4a", 0.4985, 0.1673, 0.25], ["Cl", "4a", 0.1329, 0.486, 0.3546], ["Cl", "4a", 0.1648, 0.1927, 0.3564], ["Cl", "4a", 0.2079, 0.1756, 0.8554], ["Cl", "4a", 0.2926, 0.3214, 0.1434], ["Cl", "4a", 0.3372, 0.3095, 0.6455], ["Cl", "4a", 0.367, 0.0158, 0.6447]], "relaxed_in": "r²SCAN+U (U = 2.3 eV on Co and 1 eV on Pu)", "before_relaxation": {"source": "a calculated one from the Alexandria database", "space_group": "P-31c", "cell": {"a": 6.731, "c": 14.19}, "sites": [["Tl", "2b", 0, 0, 0], ["Co", "2c", "1/3", "2/3", 0.25], ["Pu", "2d", "2/3", "1/3", 0.25], ["Cl", "12i", 0.0258, 0.3797, 0.1478]]}}, "values": {"formation_energy_eV_per_atom": -1.684, "energy_above_hull_meV_per_atom": 49, "band_gap_eV": 2.01, "gap_is_direct": true, "least_direct_gap_eV": 2.01, "density_g_per_cm3": 4.32, "volume_Å3_per_atom": 30.75, "magnetic_order": "antiferromagnetic", "kind_of_order_is_decided_in_this_method": false, "net_moment_μB_per_formula_unit": 0.0, "band_gap_with_spin_orbit_eV": 1.81, "dimensions_of_bonding": 3, "is_polar": false, "nearest_neighbours_Å": {"Co–Cl": 2.47, "Pu–Cl": 2.72, "Tl–Cl": 3.2}, "neighbours": {"Tl": "6 Cl (1 at 3.20, 3 at 3.21 and 2 at 3.22 Å) [TlCl₆ octahedron, angles 85 to 95°]", "Co": "6 Cl (2 at 2.47 and 4 at 2.48 Å) [CoCl₆ octahedron, angles 87 to 95°]", "Pu": "6 Cl at 2.72 to 2.75 Å [PuCl₆ octahedron, angles 77 to 96°]", "Cl1, Cl2, Cl3, Cl4, Cl5 and Cl6": "1 Co at 2.47 to 2.48 Å, 1 Pu at 2.72 to 2.75 Å and 1 Tl at 3.20 to 3.22 Å"}, "shortest_distances_of_other_pairs_Å": {"Co–Pu": 3.92}, "lowest_mixture_of_other_formulas": [{"formula": "Tl2PuCl5", "space_group": "Pnma", "share_of_atoms": 0.444, "formation_energy_eV_per_atom": -1.865, "structure_is_from": "Alexandria"}, {"formula": "CoCl2", "space_group": "R-3m", "share_of_atoms": 0.333, "formation_energy_eV_per_atom": -1.074, "structure_is_from": "the Materials Project"}, {"formula": "PuCl3", "space_group": "P6_3/m", "share_of_atoms": 0.222, "formation_energy_eV_per_atom": -2.461, "structure_is_from": "the Materials Project"}], "energy_above_that_mixture_meV_per_atom": 49}, "notes_on_the_results": {"notes": ["The crystal's relaxation began in space group P-31c with 18 atoms in the primitive cell, and didn't keep that symmetry.", "Through its 6 Cl, Tl shares corners with 6 Co and 6 Pu. Through its 6 Cl, Co shares edges with 3 Pu, and corners with 6 Tl. Through its 6 Cl, Pu shares edges with 3 Co, and corners with 6 Tl.", "The magnetic order is undecided, since the lowest states are too close to rank with confidence.", "Occupations of the d and f shells' natural orbitals, out of 1 for each spin, with U = 2.3 eV on Co and 1 eV on Pu: Co, majority 1.00 × 5 and minority 1.00, 0.99, 0.13 × 2, 0.03; Pu, majority 1.00, 0.99 × 4, 0.08, 0.06 and minority 0.05, 0.04, 0.03, 0.02, 0.01 × 2, 0.00. These 5f orbitals are found without spin–orbit coupling, which would mix them, so the real states are combinations of them.", "The electrons with a U may settle in several states, and this is the lowest that a search found in this cell. The orbitals with a U have less symmetry than the starting structure, and the atoms were free to follow.", "The band gap is direct, at a point near k = (0.28, 0.76, 0.26). The valence bands are as high at the zone-boundary point k = (0, 1, 0), to within 0.01 eV. Here k is in the reciprocal axes of the conventional cell."]}, "run_times": {"relaxation_and_ground_state": ["The learned potential PET-OMat, first guess at the structure, which DFT may not use (18 atoms): 13 s on 4 vCPUs (AMD EPYC).", "r²SCAN+U single point, 9 runs (18 atoms, spin-polarised): from 21 s (8 k-points, light settings) to 5.0 min (16 k-points) on 4 vCPUs (AMD EPYC), summing to 18 min.", "r²SCAN+U single point, 13 runs (spin-polarised): from 12 s (18 atoms, 16 k-points, light settings) to 2.9 min (18 atoms, 32 k-points) on 16 vCPUs (AMD EPYC), summing to 13 min.", "r²SCAN+U search for the lowest filling of the orbitals, 4 runs (18 atoms, 9 k-points, spin-polarised, light settings): 44 s to 11 min each on 4 vCPUs (AMD EPYC), summing to 25 min.", "r²SCAN+U single point, with its SCF unconverged, 4 runs (18 atoms, 32 k-points, spin-polarised): 3.3 to 5.5 min each on 4 vCPUs (AMD EPYC), summing to 17 min.", "r²SCAN+U relaxation, 7 runs (18 atoms, spin-polarised): from 2.1 min (16 k-points, 4 steps) to 17 min (16 k-points, 22 steps) on 16 vCPUs (AMD EPYC), summing to 49 min.", "r²SCAN+U relaxation, with its SCF unconverged (18 atoms, 16 k-points, spin-polarised, 8 steps): 5.4 min on 16 vCPUs (AMD EPYC).", "r²SCAN+U single point with band energies, 3 runs (18 atoms, spin-polarised): from 37 s (12 k-points, bands at 17 k-points) to 2.2 min (75 k-points, bands at 115 k-points) on 16 vCPUs (AMD EPYC), summing to 5.0 min.", "r²SCAN+U+SOC single point with band energies, 2 runs (18 atoms, 12 k-points): 3.4 min (bands at 17 k-points) and 51 min (with a search for the band edges over many further k-points) on 16 vCPUs (AMD EPYC).", "Together these used 38 vCPU-hours."]}}